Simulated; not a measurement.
{"step": "Ir(EtCp)(cod)* → Ir(cyclo[C(CHCH3)CHCHCHCH])(cod)* + H*", "covered_by": "(EtCp)*, 1 in the cell, or 0.6 a nm²", "abbreviations": {"EtCp": "ethylcyclopentadienyl, C7H9", "cod": "1,5-cyclooctadiene, C8H12"}, "face": "Ir(111)", "about": "Part of a network of reactions for the thermal atomic layer deposition of Ir on itself. The slab was cut from the crystal at rev-vdW-DF2's lattice (a = 3.859 Å), and is 11.1 Å thick, with its lowest 67% of atoms held. In rev-vdW-DF2's tests of this slab with Cl, CO and an adatom, a finer k-mesh than the energies' moved an energy of adsorption by up to 0.02 eV (1.0%), a wider cell (where the site was the same) by 0.05 eV (2.3%), and more held layers by 0.06 eV (2.9%), where the percentages are of those energies' mean size.", "method": "Plane-wave PAW DFT in our DFT code. rev-vdW-DF2 made the structures and vibrations, from starts that learned potentials proposed, and r²SCAN+rVV10, optB88-vdW and RPBE are single points on those structures. optB88-vdW is close kin to rev-vdW-DF2, so their agreement shows little. RPBE has no dispersion, so it binds large fragments too weakly, to the slab and to each other. A star marks what is adsorbed. Energies are electronic, with no zero-point energy unless they say so. PET-MAD ran with D3 dispersion. The slab is Ir150, with its lowest 100 atoms held, in a cell of 1.61 nm² by 32.5 Å, with a dipole correction. Its k-mesh is 2×2 shifted for structures and 3×3 shifted for energies, which are extrapolated from a Gaussian smearing of 0.2 eV. Each energy had a search for lower electronic states. rev-vdW-DF2's also tested for a magnet, and the other methods have spin only where it found one. In a bond or a structure the slab's atoms are marked (s) and the layer's (l), and z is from the slab's highest atom under the layer alone. Atoms count as bonded within 1.22 times the sum of their covalent radii plus 0.1 Å, and hollows of different stacking aren't told apart. Wavenumbers are with the slab held still, so by the reduced mass the stretch of a bond to one of its atoms is too low, by up to about half where that atom is much the lighter. The layer is held still too, so the stretch of a heavy atom's bond to one of its light atoms can be several times too low. The layer's copies are spectators, and whatever the equation names is added to them. Every structure has that same count, which stay whole on the slab but are arranged anew, and its energy is taken against the layer alone, as its own search arranged it, which needn't be the lowest way. What is added can squeeze the spectators into the rest of a small cell, which can cost more than on a wide face at this coverage. Only a metal atom that is added, bare or in a complex, may bond to spectators, and not if one of its ligands is their like. Any other bond to one counts as another species, and so as another step. Whether such a layer would form, or last at a process's temperature, isn't tested here. Each reactant and product is at its lowest found, in a cell of its own with the whole layer. But Ir(EtCp)(cod)* was sought by landing the free molecule, so a lower form may lie behind a barrier. A path may pass through such a form, and the values still count from the given one.", "the_layer_alone_in_rev-vdW-DF2": {"copies_by_their_bonds": {"C to 1 Ir (×5)": 1}}, "search": "The learned potential PET-MAD began 18 scans and 40 guesses with the bonds half made, tried tops in 112 further arrangements of the spectators, and refined the lowest. DFT tried 3 of its lowest paths, and a lower one may exist. Moves between sites, of the spectators too, are taken to be faster than the step.", "known_errors": ["Against 15 barriers of small molecules on Ru, Rh, Ir and NiAl, derived from measurements (three are those of functionals that match molecular beams, one of them RPBE), the mean absolute error was 0.41 eV (46% of the mean size) in rev-vdW-DF2, 0.50 (55%) in r²SCAN+rVV10, 0.35 (39%) in optB88-vdW and 0.16 (18%) in RPBE. On average rev-vdW-DF2 put the 7 from the gas 0.56 eV (77%) too low, the 5 splittings on the surface 0.29 eV (31%) too low and the 3 recombinations 0.28 eV (22%) too high. In rev-vdW-DF2, 29 differences between them of over 0.2 eV (0.87 on average) were 58% off, and 86% had the right sign. So rev-vdW-DF2 missed our pass mark (0.2 eV and 25%, with differences under 50% off and 85% right in sign). RPBE met it. Trends between faces are barely tested. No measured case had a halogen, a precursor or a large ligand, or was on Mo or a silicide.", "In all 26 whole reactions that were checked against tabulated enthalpies (of metal halides, carbonyls and RuO₄), all four methods put the way from the gaseous precursor to the film too far uphill, by a mean 1.6 to 1.9 eV a molecule (47% to 57% of the mean size). Their spread doesn't show this error, and how it's shared among the steps is unknown.", "That check is of clean faces. Among spectators only two values were checked, water's binding among O on Ru and CO's barrier to burning among O on Rh (with 0.44 of a layer, against the measured 0.5), and the mean absolute error was 0.18 eV (20% of the mean size) in rev-vdW-DF2, 0.33 (37%) in r²SCAN+rVV10, 0.18 (21%) in optB88-vdW and 0.27 (30%) in RPBE. These are too few for a pass.", "A lower arrangement may exist. A fragment that is no step's reactant has seldom had such a start.", "Of 161 random states and tops on covered faces, a search twice as long from another seed found one lower by over 0.1 eV for 29 (18%), by 1.12 eV at most, and only a higher one for 25. It found one for 1 of the 2 that had none.", "In 14 random cases with no spin in the narrower cells, VASP's r²SCAN+rVV10 gave the saddles' heights over their two ends within 0.008 eV of this program's on average (1.0% of their mean size), and 0.04 eV at worst."], "outcome": "The top is a saddle that was converged on DFT's forces, with a negative curvature along its mode. DFT relaxations from its two sides gave the structures before and after it. Those could stop at 0.05 eV/Å, so either may be a shelf and no true minimum.", "top_above_the_reactants_eV": {"covered": {"rev-vdW-DF2": 0.75, "r²SCAN+rVV10": 0.69, "optB88-vdW": 0.95, "RPBE": 0.97, "range": "0.28 eV, 33% of their mean size (0.26 eV without RPBE)"}, "clean": {"rev-vdW-DF2": 0.54, "r²SCAN+rVV10": 0.43, "optB88-vdW": 0.67, "RPBE": 1.11}}, "top_above_the_free_molecule_eV": {"covered": {"rev-vdW-DF2": -0.49, "r²SCAN+rVV10": -0.89, "optB88-vdW": -0.53, "RPBE": 1.66, "range": "2.55 eV, 286% of their mean size (0.40 eV without RPBE)", "signs": "differ, but only by RPBE's"}, "clean": {"rev-vdW-DF2": -0.8, "r²SCAN+rVV10": -1.22, "optB88-vdW": -0.79, "RPBE": 1.36}}, "rise_of_the_top_from_the_clean_face_eV": {"rev-vdW-DF2": 0.3, "r²SCAN+rVV10": 0.34, "optB88-vdW": 0.25, "RPBE": 0.31, "range": "0.09 eV, 30% of their mean size (0.09 eV without RPBE)", "signs": "agree"}, "rates": {"about": "By transition-state theory, at kT/h over the highest in free energy of the top and the two sides, with no tunnelling, diffusion or count of equivalent paths. Where two fragments meet, a constant is per site, and is to be multiplied by both coverages. The adsorbate's atoms vibrate harmonically on a rigid slab, with imaginary modes and those under 50 cm⁻¹ raised to that, which understates the entropy of what is loosely bound. They leave out the layer's own vibrations and the entropy of its arrangements. The products apart have no energy here, so no rise to them is counted.", "°C": [200, 300, 400], "forward": {"rev-vdW-DF2_zero_point_change_to_the_top_eV": -0.11, "rev-vdW-DF2_prefactor_over_the_top_at_300_°C_per_s": "2.7e+12", "log10_rate_constant_per_s": {"rev-vdW-DF2": [5.4, 6.7, 7.6], "r²SCAN+rVV10": [6.1, 7.3, 8.1], "optB88-vdW": [3.3, 5.0, 6.1], "RPBE": [3.1, 4.8, 6.0], "range": [3.0, 2.5, 2.1], "range_without_RPBE": [2.8, 2.3, 2.0]}}, "from_the_gas": {"about": "Of an ideal gas that is trapped at every collision, and then either leaves or takes this step, on 15 sites a nm². It assumes a free way to where the path begins, which may be a ready hole in the layer, so the real chance may be orders of magnitude lower.", "collisions_per_site_and_s_at_10_Pa": [4100.0, 3700.0, 3400.0], "log10_chance_per_collision_if_the_way_in_is_free": {"rev-vdW-DF2": [-0.1, -0.5, -1.0], "r²SCAN+rVV10": [0.0, 0.0, 0.0], "optB88-vdW": [0.0, -0.3, -0.7], "RPBE": [-22.3, -19.3, -17.1], "range": [22.3, 19.3, 17.1], "range_without_RPBE": [0.1, 0.5, 1.0]}}}, "in_rev-vdW-DF2": {"apart": {"Ir(EtCp)(cod)*": "no bond to the slab"}, "along_the_path": {"before": {"eV_against_the_top_on_the_structures_mesh": -0.55, "parting_C6–H7_Å": 1.13, "bonded": "no bond to the slab"}, "top": {"eV_against_the_top_on_the_structures_mesh": 0.0, "parting_C6–H7_Å": 1.42, "bonded": "C to 1 Ir (×2); H to 1 Ir"}, "after": {"eV_against_the_top_on_the_structures_mesh": -0.68, "parting_C6–H7_Å": 2.4, "bonded": "C to 1 Ir (×2); H to 3 Ir"}}, "at_the_top": {"bonds_to_the_slab_Å": {"C6–Ir(s)": [2.42], "H7–Ir(s)": [1.68], "C10–Ir(s)": [2.32]}, "own_bonds_Å": {"C2–C6": 1.52, "Ir1–C9": 2.38, "C6–C9": 1.47, "Ir1–C10": 2.5, "C9–C10": 1.46, "Ir1–C12": 2.2, "C10–C12": 1.48, "Ir1–C14": 2.21, "C12–C14": 1.43, "Ir1–C16": 2.27, "C9–C16": 1.44, "C14–C16": 1.44, "Ir1–C18": 2.13, "Ir1–C20": 2.13, "C18–C20": 1.43, "C20–C22": 1.53, "C22–C25": 1.54, "Ir1–C28": 2.13, "C25–C28": 1.52, "Ir1–C30": 2.13, "C28–C30": 1.44, "C30–C32": 1.52, "C18–C35": 1.51, "C32–C35": 1.54}, "bader_charge_e": 0.22, "bader_charges_e": {"Ir1": 0.51, "C2": 0.03, "C6": -0.06, "C9": -0.06, "C10": -0.12, "C12": -0.12, "C14": -0.08, "C16": -0.13, "C18": -0.07, "C20": -0.1, "C22": 0.05, "C25": 0.06, "C28": -0.1, "C30": -0.08, "C32": 0.05, "C35": 0.06}, "work_function_eV": {"the_layer_alone": 4.85, "with_it": 3.83}, "wavenumbers_cm-1": "740i 26 29 40 56 61 67 85 130 142 167 175 177 225 248 254 259 272 302 315 335 388 398 415 440 480 481 492 504 530 565 588 622 678 691 769 773 797 798 808 816 821 832 860 865 877 881 884 946 958 960 973 981 988 990 1007 1021 1035 1043 1059 1071 1115 1139 1155 1166 1173 1192 1198 1213 1219 1270 1279 1283 1302 1309 1312 1339 1342 1343 1348 1355 1402 1402 1416 1418 1420 1431 1435 1442 1467 1863 2896 2900 2912 2924 2945 2951 2955 2960 2976 2980 2987 2988 2993 3003 3016 3020 3090 3111 3119 3142", "to_the_nearest_spectators_Å": ["H11–H(l) 2.10"], "structure_Å": "Ir1 0.00 0.00 4.45; C2 -1.01 -3.32 2.89; H3 -1.95 -2.96 2.43; H4 -1.07 -3.17 3.98; H5 -0.95 -4.41 2.69; C6 0.21 -2.61 2.33; H7 0.69 -3.45 1.30; H8 1.13 -2.94 2.84; C9 0.18 -1.14 2.37; C10 -0.99 -0.28 2.17; H11 -1.99 -0.65 2.39; C12 -0.56 1.06 2.61; H13 -1.20 1.95 2.60; C14 0.87 1.08 2.72; H15 1.50 1.95 2.83; C16 1.32 -0.29 2.63; H17 2.34 -0.63 2.72; C18 -0.50 1.54 5.83; H19 -0.79 2.45 5.29; C20 -1.48 0.50 5.91; H21 -2.42 0.68 5.39; C22 -1.57 -0.47 7.09; H23 -1.19 0.02 8.00; H24 -2.63 -0.69 7.29; C25 -0.80 -1.77 6.81; H26 -0.46 -2.24 7.75; H27 -1.49 -2.50 6.34; C28 0.36 -1.56 5.86; H29 0.70 -2.48 5.36; C30 1.34 -0.53 6.02; H31 2.33 -0.72 5.59; C32 1.34 0.45 7.19; H33 0.89 -0.03 8.07; H34 2.38 0.67 7.47; C35 0.61 1.75 6.84; H36 1.32 2.47 6.40; H37 0.21 2.24 7.75; Ir(s) 0.23 -2.64 -0.09; Ir(s) -1.15 -0.26 -0.14; H(l) -4.03 -0.18 2.16"}}, "notes": ["Ir(EtCp)(cod)* is bound differently on the clean face (C to 1 Ir), so the two faces' values are of unlike states.", "In RPBE the reactant lies above the free molecule at this structure, so barriers and rates from that state mean little there."], "doubts": ["The barrier to getting through the layer from the gas has no estimate here, and may be what limits this step."], "run_times": ["a search for a fragment's layers with the learned potential PET-MAD (262 atoms): 4,219 s on 16 vCPUs (AMD EPYC).", "anneals by molecular dynamics, and relaxations with a learned potential, and not DFT (166 atoms): 133 s on one shared H100.", "relaxations with a learned potential, and not DFT (166 atoms): 2 s on one shared H100.", "rev-vdW-DF2 relaxation of a slab in our DFT code, 5 runs (166 atoms): 238 to 599 s each on 16 vCPUs (AMD EPYC).", "a run of our DFT code that needed more memory (166 atoms): 237 s on 16 vCPUs (AMD EPYC).", "rev-vdW-DF2 single point on a slab in our DFT code, with a search for lower electronic states, 2 runs (166 to 203 atoms): 784 to 1,549 s each on 32 vCPUs (AMD EPYC, Intel Xeon).", "a search for a fragment's poses with the learned potential PET-MAD (187 atoms): 888 s on 16 vCPUs (AMD EPYC).", "a search for a step's saddles with the learned potential PET-MAD, 2 runs (187 to 203 atoms): 1,340 to 4,422 s each on 16 vCPUs (AMD EPYC, Intel Xeon).", "a search for a fragment's poses among spectators with the learned potential PET-MAD (203 atoms): 950 s on 16 vCPUs (AMD EPYC).", "rev-vdW-DF2 search for a saddle and its ends in our DFT code, with the learned potential PET-MAD choosing the steps (203 atoms): 7,690 s on 16 vCPUs (Intel Xeon).", "r²SCAN+rVV10 single point on a slab in our DFT code, with a search for lower electronic states (166 atoms): 879 s on 16 vCPUs (AMD EPYC).", "optB88-vdW single point on a slab in our DFT code, with a search for lower electronic states (166 atoms): 246 s on 16 vCPUs (AMD EPYC).", "RPBE single point on a slab in our DFT code, with a search for lower electronic states (166 atoms): 209 s on 16 vCPUs (AMD EPYC).", "rev-vdW-DF2 single point on a slab in our DFT code, with a search for lower electronic states (166 atoms): 143 s on 16 vCPUs (Intel Xeon).", "r²SCAN+rVV10 single point on a slab in our DFT code, with a search for lower electronic states (203 atoms): 896 s on 32 vCPUs (Intel Xeon).", "optB88-vdW single point on a slab in our DFT code, with a search for lower electronic states (203 atoms): 287 s on 32 vCPUs (Intel Xeon).", "RPBE single point on a slab in our DFT code, with a search for lower electronic states (203 atoms): 192 s on 32 vCPUs (Intel Xeon).", "rev-vdW-DF2 force constants of an adsorbate by finite differences in our DFT code, 7 runs (203 atoms): 2,559 to 6,865 s each on 16 vCPUs (AMD EPYC, Intel Xeon)."]}